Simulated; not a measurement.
{"formula": "LiScIn2Cl6", "space_group": "Fm-3m", "property": "electric field gradients and quadrupole couplings", "method": {"name": "r²SCAN+rVV10", "program": "dft", "known_error": "In our tests on 74 crystals, 83 quadrupole couplings of various elements lay typically 10% from the measured ones, and within 25% four times in five, though small ones can be far off."}, "notes": ["The gradients are for atoms at rest. Vzz is the tensor's principal value of largest size. A coupling is the size of eQVzz/h, for the isotope's tabulated quadrupole moment Q (Stone, IAEA, INDC(NDS)-0833, 2021).", "Spin–orbit coupling is left out, which can move the gradients at and beside In. In our tests it moved some heavy elements' by next to nothing, and Bi's in Bi₂Se₃ by over half.", "The remaining notes are on the crystal's structure and ground state.", "The gap of a halide in r²SCAN+rVV10 is typically 25 to 35% too narrow, by our tests."], "values": {"sites": {"Li": {"Vzz_1e21_V_per_m2": 0.0}, "Sc": {"Vzz_1e21_V_per_m2": 0.0}, "In": {"Vzz_1e21_V_per_m2": 0.0}, "Cl": {"Vzz_1e21_V_per_m2": 4.38, "asymmetry": 0.0, "Vzz_axis": "along ⟨100⟩ (along its bonds to Li and Sc)", "isotope": "35Cl", "quadrupole_coupling_size_MHz": 8.65, "highest_NQR_line_MHz": 4.32}}}, "structure": {"cell": {"a": 9.924}, "sites": [["Li", "4a", 0, 0, 0], ["Sc", "4b", 0.5, 0.5, 0.5], ["In", "8c", 0.25, 0.25, 0.25], ["Cl", "24e", 0.2515, 0, 0]], "relaxed_in": "r²SCAN+rVV10", "starting_structure": "a calculated one from the Open Quantum Materials Database"}, "ground_state": {"method": "r²SCAN+rVV10", "program": "dft", "energy_above_hull_meV_per_atom": 5, "magnetic_order": "none"}, "notes_on_the_results": {"notes": ["Among the atoms of Cl, Vzz lies along 3 different directions.", "By Löwdin's projections, Cl's p orbital along the axis of Vzz holds 1.81 electrons, and the two across it 1.86 each on average. These counts move charge from anions to cations, so they compare only between sites with like neighbours, and to about 0.03 electron. In our tests an imbalance of under 0.2 electron followed the gradient poorly.", "The remaining notes are on the crystal's structure and ground state.", "The crystal lies 5 meV per atom above another structure of this formula, one from Alexandria in space group P2_1/c."]}, "run_times": {"this_property": ["r²SCAN+rVV10 single point with electric field gradients (10 atoms, 6×6×6 k-mesh): 15 s on 4 vCPUs (Intel Xeon).", "r²SCAN+rVV10 single point (10 atoms, 6×6×6 k-mesh): 17 s on 4 vCPUs (Intel Xeon).", "Together these used 2.1 vCPU-minutes."]}}